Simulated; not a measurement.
{"formula": "Nd2Zr2O7", "space_group": "Fd-3m", "property": "the optical frequencies, with the atoms that move in each", "method": {"name": "lattice dynamics at Γ, starting from the crystal as relaxed in rVV10", "program": "VASP 6.6.1", "run_in": "rVV10", "as_run": ["VASP calculated the vibrations at Γ from displacements in rVV10, for the relaxed crystal."], "in_general": "The harmonic frequencies at the zone centre of the primitive cell are calculated in the ground state's own method and magnetic order, for a metal or an insulator. They leave out the longitudinal shift, anharmonicity and the rest of the zone, so they can't show that a crystal is stable. Against 15 or more crystals' measurements, r²SCAN's and HSE06's highest frequency was typically 2 or 3% off, more if soft. Our DFT code gives the force constants, or VASP the forces on displaced atoms, from which our own scripts take them. The scripts impose the crystal's symmetry and the acoustic sum rule, and find the modes.", "caveats": ["Our PAW files hold the 4f electrons of Nd in the core, as those of a trivalent ion, so its 4f moments and levels are left out unless a method treats that shell by name."]}, "notes": ["VASP calculated the vibrations at Γ from displacements in rVV10, for the relaxed crystal."], "values": {"lowest_optical_vibration_at_Γ_in_cm⁻¹": 48, "highest_vibration_at_Γ_without_the_longitudinal_shift_in_cm⁻¹": 724}, "structure": {"origin_choice": 2, "cell": {"a": 10.805}, "sites": [["Nd", "16c", 0, 0, 0], ["Zr", "16d", 0.5, 0.5, 0.5], ["O", "8a", 0.125, 0.125, 0.125], ["O", "48f", 0.4156, 0.125, 0.125]], "relaxed_in": "rVV10", "starting_structure": "a measured one from the Crystallography Open Database"}, "notes_on_the_results": {"notes": ["Optical vibrations at Γ in cm⁻¹, each with the element that has the largest share of its kinetic energy: 48 (×3, 99% Nd), 85 (×2, 89% Nd), 92 (×3, 48% Zr), 122 (×3, 83% Nd), 128 (×3, 94% Zr), 133 (×2, 65% O), 186 (×3, 47% Zr), 208 (×3, 93% O), 232 (78% Nd), 240 (×3, 100% O), 279 (×3, 97% O), 283 (91% Zr), 294 (×3, 100% O), 314 (×2, 100% O), 318 (×3, 52% Zr), 346 (85% O), 373 (×2, 60% Zr), 376 (×3, 90% O), 395 (×3, 100% O), 469 (100% O), 483 (×3, 91% O), 510 (×3, 100% O), 540 (×3, 100% O), 551 (×3, 98% O), 724 (×3, 100% O). In a polar crystal these are the transverse frequencies.", "Each element's frequency in cm⁻¹, if one of its atoms moved in every primitive cell, all in step, with the other atoms held, as a root mean square over sites and directions: Nd 135, Zr 229 and O 414. The root mean square of all the frequencies at Γ, with the three acoustic ones as zero, is 349 cm⁻¹."]}, "run_times": {"this_calculation": ["VASP, rVV10 forces in one displaced cell for Γ phonons, 6 runs (22 atoms, 3×3×3 k-mesh): 2.0 to 4.9 min each on 16 vCPUs, summing to 18 min."]}}